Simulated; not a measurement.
{"formula": "AlPO4", "space_group": "Ima2", "property": "orbital make-up of the electronic states", "method": {"name": "r²SCAN, with Löwdin's projections of the states", "program": "our DFT code", "known_error": "In our tests on 61 crystals, our DFT code and VASP agreed within 0.05 eV on a centre and 1 point on a share nine times in ten, but another choice of orbitals often changes a share by 10 to 60% of itself, and typically moves a centre by 0.1 eV, or by 0.3 for an early metal's d and 0.7 for a metal's p."}, "notes": ["Our DFT code projects the states on free atoms' orbitals, made orthogonal by Löwdin's method, and our own script averages over energy, so counts and shares are approximate.", "A shell's centre is the mean energy of the middle 80% of its filled states, over all its element's atoms, and its marks are the means around their 10% and 90% points. Its count includes its share of the bonds, so a formally empty shell has one too.", "What a shell has below the lowest energy that is counted, as in the 2s bands of N, O and F, is left out, so its count can be short.", "Energies are from the valence-band top, and states are counted down to −12 eV. A shell may have gaps between its marks, so its centre is a mean and needn't be a level. Weight in a distant band can pull a mark far out, and the centre too.", "The shares of the highest filled and the lowest empty state are means over any states that are degenerate with them. Those within 0.3 eV can differ, since a flatter band nearby can outweigh that state.", "The remaining notes are on the crystal's structure and ground state.", "The gap in r²SCAN is typically 20 to 30% too narrow, by our tests."], "caution": "Some of these results are doubtful; see the notes after them.", "values": {"filled_shells": {"Al 3p": {"electrons_per_atom": 0.7, "centre_eV": -4.41, "lower_mark_eV": -7.6, "upper_mark_eV": -1.4}, "P 3p": {"electrons_per_atom": 1.1, "centre_eV": -5.22, "lower_mark_eV": -6.6, "upper_mark_eV": -2.3}, "O 2p": {"electrons_per_atom": 5.1, "centre_eV": -2.72, "lower_mark_eV": -6.7, "upper_mark_eV": -0.4}}, "shares_within_0.3_eV_of_the_valence_band_top_percent": {"O 2p": 99, "the rest": 1}, "shares_within_0.3_eV_of_the_conduction_band_bottom_percent": {"Al 3p": 8, "O 2p": 2, "P 3p": 1, "the rest": 89}, "shares_of_the_highest_filled_state_percent": {"O 2p": 99, "the rest": 1}, "shares_of_the_lowest_empty_state_percent": {"O 2p": 2, "the rest": 98}}, "structure": {"cell": {"a": 18.91, "b": 13.599, "c": 8.428}, "sites": [["Al", "4b", 0.25, 0.1408, 0], ["Al", "8c", 0.0402, 0.6393, 0.5036], ["Al", "8c", 0.0992, 0.0564, 0.5041], ["P", "4b", 0.25, 0.1317, 0.384], ["P", "8c", 0.0391, 0.6428, 0.8771], ["P", "8c", 0.1013, 0.0571, 0.8767], ["O", "4b", 0.25, 0.1329, 0.2041], ["O", "4b", 0.25, 0.2364, 0.4474], ["O", "8c", 0.0604, 0.6294, 0.7038], ["O", "8c", 0.0411, 0.1295, 0.3943], ["O", "8c", 0.0499, 0.1149, 0.9814], ["O", "8c", 0.0606, 0.7449, 0.9325], ["O", "8c", 0.0778, 0.5669, 0.9785], ["O", "8c", 0.0893, 0.5534, 0.3973], ["O", "8c", 0.0888, 0.0854, 0.7035], ["O", "8c", 0.1766, 0.0818, 0.9234], ["O", "8c", 0.1849, 0.0773, 0.4433]], "relaxed_in": "r²SCAN", "starting_structure": "a calculated one from the Materials Project"}, "ground_state": {"method": "r²SCAN", "program": "our DFT code", "energy_above_hull_meV_per_atom": 19, "magnetic_order": "none"}, "notes_on_the_results": {"notes": ["The rest of the states lies in shells that aren't named, such as most elements' outer s, or in no orbital, as between the atoms. At the conduction-band bottom it is so large that the named shells are a poor description.", "The remaining notes are on the crystal's structure and ground state.", "The crystal's relaxation moved far from the starting structure.", "The crystal lies 19 meV per atom above another structure of this formula, a measured one (COD 9010367) in space group P3_121."]}, "run_times": {"this_property": ["Our DFT code, r²SCAN single point with density of states (60 atoms, 4×4×4 k-mesh, 8×8×8 k-mesh for the density of states): 17 min on 16 vCPUs (Intel Xeon)."]}}